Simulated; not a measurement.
{"formula": "TiNBr", "space_group": "Pmmn", "property": "dielectric response", "method": {"name": "r²SCAN perturbation theory for the field, and r²SCAN+rVV10 finite displacements for the vibrations, at 0 K", "program": "dft"}, "notes": ["In our tests on crystals that have gaps under 1.5 eV and no Pb or Bi, the electronic permittivity was up to 40% off.", "The indices and the reflectance, at normal incidence, hold well below the gap and above the vibrations, and the polarisability is by Clausius and Mossotti's relation. A single permittivity is a mean over directions, and the single index and the reflectance follow from the mean electronic permittivity. The principal indices are listed lowest first, and the birefringence is their spread.", "Tensors have x along a and y in the plane of a and b, and a Born tensor is that of the atom at its site's listed position, with a row for each direction of the field.", "The listed frequencies are harmonic, at Γ and transverse, with each degenerate set given once. Stability away from Γ wasn't calculated."], "caution": "Some of these results are doubtful; see the notes after them.", "structure": {"origin_choice": 2, "cell": {"a": 3.354, "b": 3.913, "c": 8.333}, "sites": [["Ti", "2a", 0.25, 0.25, 0.0903], ["N", "2b", 0.25, 0.75, 0.041], ["Br", "2b", 0.25, 0.75, 0.6718]], "relaxed_in": "r²SCAN+rVV10", "starting_structure": "a measured one from the Crystallography Open Database"}, "values": {"static_permittivity": 37.0, "electronic_permittivity": 7.79, "ionic_permittivity": 29.2, "refractive_index": 2.79, "principal_refractive_indices": [2.163, 2.927, 3.18], "birefringence": 1.017, "reflectance_below_the_gap": 0.223, "electronic_polarisability_Å3_per_formula_unit": 9.05, "static_permittivity_tensor": [[75.4, 0, 0], [0, 30.2, 0], [0, 0, 5.45]], "electronic_permittivity_tensor": [[10.1, 0, 0], [0, 8.57, 0], [0, 0, 4.68]], "born_charges_e": [{"site": "Ti", "mean": 5.37, "tensor": [[7.47, 0, 0], [0, 6.5, 0], [0, 0, 2.14]]}, {"site": "N", "mean": -4.31, "tensor": [[-5.57, 0, 0], [0, -6.15, 0], [0, 0, -1.22]]}, {"site": "Br", "mean": -1.06, "tensor": [[-1.9, 0, 0], [0, -0.35, 0], [0, 0, -0.92]]}], "infrared_active_frequencies_cm-1": [92, 115, 266, 302, 407, 601], "permittivity_that_each_adds": [0.75, 12.2, 0.1, 9.52, 6.45, 0.16], "other_optical_frequencies_cm-1": [70, 93, 152, 212, 231, 365, 446, 615, 660], "highest_polar_longitudinal_frequency_cm-1": 735}, "ground_state": {"method": "r²SCAN+rVV10", "program": "dft", "energy_above_hull_meV_per_atom": 0, "magnetic_order": "none"}, "notes_on_the_results": {"notes": ["Light that passes straight through the layers has indices of 2.927 and 3.180, which differ by 0.253. The least direct gap is only 0.89 eV in r²SCAN+rVV10, whose gaps are usually too narrow, so the electronic permittivity and the figures that grow with it may be too large. In our tests r²SCAN's ε∞ was 7% above measurement in GaAs, but 29% in Cu₂O, whose band edge has d states.", "For a field straight across the layers the static permittivity is 5.45. Of the 29.2 that the ions add to the mean permittivity, 12.2 comes from the vibration at 115 cm⁻¹ (kinetic energy 57% Ti and 41% Br), 9.52 from that at 302 cm⁻¹ (88% N) and 6.45 from that at 407 cm⁻¹ (80% N and 20% Ti). The lowest vibration that adds 0.1 or more is at 92 cm⁻¹ (46% Ti, 44% Br and 10% N), and adds 0.75. The polar vibrations' mean frequency, weighted by what each adds and taken over inverse squares, is 158 cm⁻¹.", "The lowest optical vibration's kinetic energy is 100% Br, and the highest one's 100% N.", "The structure's symmetry forbids piezoelectricity.", "The remaining notes are on the crystal's structure and ground state.", "At its size, the gap in r²SCAN+rVV10 is typically 20 to 40% too narrow, by our tests, and can be under half the real one."], "on_the_method": {"known_error": "In our tests against measurements, in r²SCAN, electronic permittivities over 5, in transition metals' compounds, were typically 16% too high (12 crystals), and static ones from 20 to 40 were 16% off (20, mostly measured at room temperature)."}}, "run_times": {"this_property": ["r²SCAN+rVV10 finite-difference Γ-point phonons with their ground state (6 atoms, 210 k-points): 20 s on 16 vCPUs (AMD EPYC).", "r²SCAN DFPT permittivity and Born charges with their ground state (6 atoms, 210 k-points, 1,666-point k-mesh for the density and further k-points of its own for the field's response): 2.7 min on 4 vCPUs (Intel Xeon 6975P-C).", "Together these used 16 vCPU-minutes."]}}